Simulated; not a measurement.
{"formula": "NiMn2I6", "space_group": "C2/m", "property": "Bader charges", "method": {"name": "r²SCAN+U+rVV10 (U = 2.4 eV on Ni and 1.7 eV on Mn), with Bader's analysis of the density", "program": "our DFT code", "known_error": "In our tests on over 100 crystals, our DFT code's and VASP's mean charges of an element differed by 0.01 e in the median, and by about 0.3 e at most, in perchlorates, where our DFT code's match a calculation with all the electrons."}, "notes": ["Sites are numbered by element in the order of the structure's list, and are given only where an element's atoms differ by 0.05 e or more.", "A Bader charge is not an oxidation state: in a salt it's usually smaller, and in an alloy it also counts how the atoms share the space.", "Our own script averages the atoms' charges, and gives any maximum of the density on a bond between two like atoms of a non-metal or metalloid to those atoms.", "The values leave out spin–orbit coupling.", "The remaining notes are on the crystal's structure and ground state.", "In our tests on five chlorides and bromides, the gap in r²SCAN with a U was up to 1.5 eV too narrow.", "r²SCAN+U+rVV10 can choose the wrong magnetic order, or give one to a crystal that really has none."], "caution": "The crystal's structure or ground state is in some doubt; see the notes after the results.", "values": {"mean_charges_e": {"Ni": 0.8, "Mn": 1.21, "I": -0.54}, "charges_of_unlike_sites_e": {"I1": -0.54, "I2": -0.61, "I3": -0.47}, "mean_basin_volumes_Å3": {"Ni": 12.9, "Mn": 13.3, "I": 42.4}}, "structure": {"cell": {"a": 17.928, "b": 4.071, "c": 8.326, "beta": 104.32}, "sites": [["Ni", "2a", 0, 0, 0], ["Mn", "4i", 0.3338, 0, 0.6685], ["I", "4i", 0.1609, 0, 0.0821], ["I", "4i", 0.1663, 0, 0.5804], ["I", "4i", 0.5001, 0, 0.77]], "relaxed_in": "r²SCAN+U+rVV10 (U = 2.4 eV on Ni and 1.7 eV on Mn)", "starting_structure": "a calculated one from the Alexandria database"}, "ground_state": {"method": "r²SCAN+U+rVV10", "program": "our DFT code", "energy_above_hull_meV_per_atom": 10, "magnetic_order": "ferrimagnetic", "kind_of_order_is_decided_in_this_method": false}, "notes_on_the_results": {"notes": ["The remaining notes are on the crystal's structure and ground state.", "The magnetic order is undecided, since the lowest states are too close to rank with confidence.", "The gap depends on the order: in r²SCAN+U+rVV10 and on the same k-points, another state, with opposed spins and no net moment, has a gap that is 0.10 eV wider."]}, "run_times": {"this_property": ["Our DFT code, r²SCAN+U+rVV10 single point with Bader charges (9 atoms, 160 k-points, spin-polarised): 66 s on 16 vCPUs (Intel Xeon)."]}}